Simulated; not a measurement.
{"formula": "KCu2NbS4", "space_group": "Ama2", "property": "large polarons", "method": {"name": "r²SCAN, by Fröhlich's model and Feynman's solution of it, from the band masses, the Born charges and the vibrations at Γ", "program": "dft", "known_error": "In our tests on six simple semiconductors and halides, the electrons' coupling lay within 20% of the value that follows from measurements in five (listed by Devreese, arXiv:cond-mat/0004497) and was half of it in CuCl (whose measured phonon we took from memory), and holes, edges of d or f bands and compounds of Pb, Bi or Po weren't tested."}, "notes": ["Masses are in electron masses, at the polar phonons' energy from each band edge, and α is the Fröhlich coupling. The model leaves out short-range forces, which can trap a carrier whatever its α.", "Here k is in the reciprocal vectors of the cell that is given.", "The remaining notes are on the crystal's structure and ground state.", "r²SCAN puts Cu's and Ag's filled d levels too high, so such a compound's gap is typically 0.6 to 1.1 eV too narrow, and can close."], "caution": "Some of these results are doubtful; see the notes after them.", "structure": {"cell": {"a": 7.448, "b": 18.413, "c": 5.502}, "sites": [["K", "4b", 0.25, 0.1787, 0], ["Cu", "4a", 0, 0, 0.272], ["Cu", "4b", 0.25, 0.3957, 0.2525], ["Nb", "4b", 0.25, 0.3887, 0.7524], ["S", "4b", 0.25, 0.2917, 0.4938], ["S", "4b", 0.25, 0.494, 0.5174], ["S", "8c", -0.0007, 0.1053, 0.4992]], "relaxed_in": "r²SCAN", "starting_structure": "a calculated one from the Materials Project"}, "values": {"electron_frohlich_coupling": null, "electron_polaron_binding_meV": null, "electron_polaron_mass_m_e": null, "hole_frohlich_coupling": null, "hole_polaron_binding_meV": null, "hole_polaron_mass_m_e": null, "mean_longitudinal_polar_phonon_meV": null}, "ground_state": {"method": "r²SCAN", "program": "dft", "energy_above_hull_meV_per_atom": 0, "magnetic_order": "none"}, "notes_on_the_results": {"notes": ["A polar vibration is so soft that the coupling depends on small errors in the forces. The lowest polar one lies at 41 cm⁻¹, and its kinetic energy is 44% K, 35% S and 18% Cu. Adding (2.5 meV)² to the square of each vibration's energy changes the coupling by more than our limit of 8%.", "ε∞ is 5.01 and ε₀ is 10.3, and 1/ε∞ − 1/ε₀, as a mean over directions, is 0.102. The longitudinal polar modes that screen most lie between 8 and 56 meV. One mean stands for them only roughly. Of all this, only ε∞ counts as a value.", "Electrons, at a point near k = (0, 0, 0.47): the conductivity mass is 1.6, and α uses ⟨√m⟩² = 2.3. Summed over the polar modes, α is 5.16, and with a mean phonon of 13 meV the length √(ħ/2mω) is 11.1 Å. The polaron is bound by 74.0 meV, and its mass is 13. With the band's anisotropy, the coupling is taken to add to the polaron's mass as α = 6.25 would in a round band. By direction and band, the masses run from about 0.95 to 29 or more, so one mass stands for them only roughly. The polaron's mass is unsure, since at so strong a coupling it rises steeply with any error in α, and the carrier may trap itself. None of these numbers for the electrons counts as a value, since they rest on that soft vibration, and since in r²SCAN another valley at a point near k = (0.47, 1, 0), or a flat stretch of the band, lies within 0.05 eV of their edge, and the model leaves that out.", "Holes, at the zone-boundary point k = (0, 1, 0): the conductivity mass is 1.3, and α uses ⟨√m⟩² = 1.5. Summed over the polar modes, α is 4.13, and with a mean phonon of 13 meV the length √(ħ/2mω) is 13.9 Å. The polaron is bound by 57.7 meV, and its mass is 6.0. With the band's anisotropy, the coupling is taken to add to the polaron's mass as α = 5.33 would in a round band. By direction and band, the masses run from about 0.64 to 3.0 or more, so one mass stands for them only roughly. None of these numbers for the holes counts as a value, since they rest on that soft vibration, and since in r²SCAN another valley at the zone-boundary point k = (0, 0.5, 0.5), or a flat stretch of the band, lies within 0.05 eV of their edge, and the model leaves that out."]}, "run_times": {"this_property": ["r²SCAN DFPT Γ-point phonons, permittivity and Born charges with their ground state (16 atoms, 48 k-points, further k-points of its own for the field's response): 4.5 min on 4 vCPUs (Intel Xeon Platinum 8488C).", "r²SCAN DFPT Γ-point phonons with their ground state (16 atoms, 162 k-points): 7 s on one H100 GPU.", "r²SCAN single point with band energies, 2 runs (16 atoms, 24 k-points): 16 s (bands at 56 k-points) and 28 s (bands at 106 k-points) on 16 vCPUs (AMD EPYC).", "r²SCAN single point with band energies, 5 runs (16 atoms, 24 k-points): from 16 s (bands at 4 k-points) to 24 s (bands at 15 k-points) on 4 vCPUs (AMD EPYC), summing to 95 s.", "Together these used 36 vCPU-minutes and 7 s of an H100."]}}